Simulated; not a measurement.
{"formula": "BaGe(AsO4)2", "space_group": "C2/m", "property": "phonon spectrum", "method": {"name": "harmonic phonons by finite displacements in r²SCAN", "program": "The DFT code for the forces and phonopy 4.13 for the interpolation, with our own scripts for the force constants and sums", "known_error": "In our tests of r²SCAN on insulators without moments, the highest optical frequency at Γ, without any longitudinal shift, was typically 1.3% from the measured one (91 crystals) and the entropy at 298 K 1.2% (62), with nine in ten within about 6 and 4%, but one soft polar mode was 30% too low."}, "notes": ["The force constants are from frozen waves at 6 distinct wavevectors, on a superlattice that is at least 9 Å across.", "The LO–TO splitting is from Born charges and ε∞ found by perturbation theory with r²SCAN.", "The optical frequencies at Γ are without the shift of the longitudinal modes.", "On a superlattice under 10 Å across the displacements may be off by 5% or more, since it has few of the long waves on which they rest.", "The sums over the modes are given whether or not the crystal survives to each temperature, and leave out anharmonicity and thermal expansion.", "An instability between the calculated wavevectors could be missed, as could a weak one to a uniform strain.", "The Debye temperature is that of a Debye spectrum with the same mean frequency, and can lie far from the usual one, which rests on the sound waves.", "The dispersion's lines are in the reciprocal axes of the conventional cell, and run from Γ up to the wave that doubles the primitive cell. A point with * is interpolated, which is least sure for the lowest branches, and can make a real mode imaginary. At ζ = 0 the longitudinal modes have their shift for that direction. On a superlattice under 10 Å across, a low mode with * can be off by half or more, as one was in our test of HfVGe.", "Wavevectors q are in the reciprocal axes of the conventional cell.", "The remaining notes are on the crystal's structure and ground state.", "The gap in r²SCAN is typically 20 to 30% too narrow, by our tests."], "values": {"has_imaginary_modes": false, "highest_frequency_cm-1": 965, "optical_frequencies_at_gamma_cm-1": [66, 75, 123, 137, 146, 158, 162, 197, 212, 219, 271, 275, 279, 324, 335, 348, 359, 382, 402, 419, 446, 446, 482, 546, 558, 741, 762, 796, 827, 869, 885, 905, 934], "highest_longitudinal_frequency_at_gamma_cm-1": 965, "frequencies_at_zone_boundary_cm-1": {"q = (1, 0, 1/2)": [20, 92, 98, 100, 121, 122, 126, 156, 162, 171, 208, 225, 242, 266, 270, 272, 294, 311, 325, 363, 372, 421, 438, 469, 482, 495, 517, 578, 741, 767, 844, 857, 878, 879, 889, 952], "q = (0, 0, 1/2)": [41, 50, 55, 59, 86, 106, 112, 153, 171, 172, 182, 223, 232, 269, 276, 283, 309, 347, 359, 360, 382, 400, 418, 444, 455, 485, 557, 598, 741, 762, 795, 836, 881, 886, 934, 949], "q = (1/2, 1/2, 0)": [45, 60, 84, 104, 118, 123, 150, 162, 179, 225, 235, 238, 248, 265, 284, 285, 293, 317, 322, 375, 376, 389, 422, 473, 478, 490, 522, 557, 777, 805, 824, 840, 874, 876, 900, 949], "q = (1, 0, 0)": [54, 69, 103, 104, 105, 125, 129, 150, 153, 184, 208, 216, 242, 272, 272, 295, 296, 300, 322, 359, 367, 422, 441, 470, 473, 492, 532, 572, 741, 767, 849, 855, 872, 881, 889, 957], "q = (1/2, 1/2, 1/2)": [63, 78, 78, 106, 107, 129, 158, 160, 168, 223, 226, 241, 246, 270, 283, 293, 294, 315, 318, 368, 377, 387, 422, 470, 476, 496, 526, 557, 777, 802, 828, 841, 868, 884, 896, 948]}, "dispersion_cm-1": {"(ζ, 0, 0)": {"ζ = 0": [0, 0, 0, 66, 84, 123, 137, 146, 158, 162, 197, 219, 222, 275, 279, 297, 324, 339, 359, 362, 382, 402, 419, 446, 482, 502, 546, 558, 741, 762, 796, 862, 871, 885, 934, 954], "ζ = 1/2*": [47, 59, 77, 82, 96, 108, 135, 151, 154, 175, 190, 232, 237, 275, 276, 279, 302, 320, 347, 352, 390, 409, 442, 445, 488, 488, 536, 569, 740, 765, 820, 861, 871, 883, 912, 958], "ζ = 1": [54, 69, 103, 104, 105, 125, 129, 150, 153, 184, 208, 216, 242, 272, 272, 295, 296, 300, 322, 359, 367, 422, 441, 470, 473, 492, 532, 572, 741, 767, 849, 855, 872, 881, 889, 957]}, "(0, ζ, 0)": {"ζ = 0": [0, 0, 0, 75, 83, 123, 137, 146, 158, 168, 197, 212, 223, 271, 275, 324, 335, 348, 352, 382, 395, 402, 419, 446, 447, 482, 546, 558, 741, 796, 827, 869, 874, 885, 905, 934], "ζ = 1/2*": [43, 68, 86, 108, 114, 134, 147, 170, 175, 211, 227, 239, 240, 268, 275, 303, 310, 312, 331, 363, 375, 381, 435, 463, 479, 488, 538, 544, 790, 793, 823, 854, 869, 879, 892, 946], "ζ = 1": [54, 69, 103, 104, 105, 125, 129, 150, 153, 184, 208, 216, 242, 272, 272, 295, 296, 300, 322, 359, 367, 422, 441, 470, 473, 492, 532, 572, 741, 767, 849, 855, 872, 881, 889, 957]}, "(0, 0, ζ)": {"ζ = 0": [0, 0, 0, 66, 75, 123, 146, 158, 162, 167, 197, 212, 219, 271, 275, 279, 324, 341, 358, 359, 382, 402, 419, 446, 454, 482, 558, 598, 741, 762, 796, 835, 882, 885, 934, 948], "ζ = 1/4*": [30, 30, 52, 59, 70, 116, 133, 154, 168, 171, 187, 221, 224, 272, 273, 281, 317, 345, 359, 359, 382, 401, 418, 445, 454, 484, 557, 598, 741, 762, 796, 836, 882, 886, 934, 948], "ζ = 1/2": [41, 50, 55, 59, 86, 106, 112, 153, 171, 172, 182, 223, 232, 269, 276, 283, 309, 347, 359, 360, 382, 400, 418, 444, 455, 485, 557, 598, 741, 762, 795, 836, 881, 886, 934, 949]}}, "density_of_states": {"bin_width_cm-1": 50, "percent_of_modes": [2, 8, 9, 8, 8, 9, 8, 7, 5, 8, 2, 3, 0, 0, 1, 4, 4, 9, 3, 1]}, "mean_frequency_cm-1": 405, "mean_frequency_by_element_cm-1": {"Ba": 87, "Ge": 281, "As": 336, "O": 477}, "debye_temperature_of_the_mean_frequency_K": 777, "widest_gap_cm-1": 142, "branch_groups": [{"branches": 26, "range_cm-1": [0, 500], "kinetic_energy_percent": {"O": 59, "As": 18, "Ba": 12, "Ge": 11}}, {"branches": 2, "range_cm-1": [517, 598], "kinetic_energy_percent": {"O": 77, "As": 14}}, {"branches": 8, "range_cm-1": [740, 965], "kinetic_energy_percent": {"O": 87, "As": 12}}], "zero_point_energy_meV_per_atom": 75.3, "vibrational_free_energy_meV_per_atom": {"50 K": 75, "100 K": 73, "200 K": 63, "298 K": 47, "600 K": -39, "1000 K": -206}, "vibrational_entropy_J_per_K_mol_atoms": {"50 K": 1.8, "100 K": 5.5, "200 K": 13.1, "298 K": 19.6, "600 K": 33.9, "1000 K": 45.8}, "isochoric_heat_capacity_J_per_K_mol_atoms": {"50 K": 3.3, "100 K": 7.9, "200 K": 14.3, "298 K": 17.9, "600 K": 22.5, "1000 K": 24.0}, "isochoric_specific_heat_at_298_K_J_per_g_K": 0.441, "mean_on_site_force_constant_N_per_m": {"Ba": 79, "Ge": 427, "As": 789, "O": 283}, "rms_displacement_along_one_axis_at_298_K_Å": {"Ba": 0.109, "Ge": 0.071, "As": 0.071, "O": 0.1}, "rms_displacement_along_one_axis_at_0_K_Å": {"Ba": 0.041, "Ge": 0.035, "As": 0.034, "O": 0.059}, "rms_displacement_by_axis_at_298_K_Å": {"Ba": {"a": 0.11, "b": 0.127, "c": 0.083}, "Ge": {"a": 0.074, "b": 0.063, "c": 0.076}, "As": {"a": 0.074, "b": 0.066, "c": 0.071}, "O": {"a": 0.1, "b": 0.107, "c": 0.094}}}, "structure": {"cell": {"a": 8.107, "b": 5.324, "c": 7.814, "beta": 94.98}, "sites": [["Ba", "2a", 0, 0, 0], ["Ge", "2c", 0, 0, 0.5], ["As", "4i", 0.3712, 0, 0.6936], ["O", "4i", 0.2284, 0, 0.5246], ["O", "4i", 0.3149, 0, 0.8929], ["O", "8j", 0.0047, 0.2426, 0.3223]], "relaxed_in": "r²SCAN", "starting_structure": "a calculated one from the Materials Project"}, "ground_state": {"method": "r²SCAN", "program": "dft", "energy_above_hull_meV_per_atom": 0, "magnetic_order": "none"}, "notes_on_the_results": {"notes": ["The zone's boundary is listed only where a wave doubles the cell. The softest mode there has 72% of its kinetic energy on Ba and 26% on O, and moves the atoms mostly along b. Ba moves furthest."]}, "run_times": {"this_property": ["r²SCAN single point, 101 runs: from 8 s (12 atoms, 72 k-points) to 46 s (24 atoms, 36 k-points) on 4 vCPUs (AMD EPYC), summing to 46 min.", "r²SCAN DFPT permittivity and Born charges with their ground state (12 atoms, 63 k-points, further k-points of its own for the field's response): 34 s on 4 vCPUs (Intel Xeon 6975P-C).", "phonopy, phonon spectrum and thermal properties from given force constants (12 atoms): 9 s on 4 vCPUs (Intel Xeon).", "phonopy, phonon density of states from given force constants (12 atoms): 5 s on 4 vCPUs (Intel Xeon).", "phonopy, phonon dispersion from given force constants (12 atoms): 1 s on 4 vCPUs (Intel Xeon).", "Together these used 3.1 vCPU-hours."]}}